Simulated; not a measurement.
{"formula": "Tl2YGaBr6", "space_group": "R3", "property": "electric field gradients and quadrupole couplings", "method": {"name": "r²SCAN+rVV10", "program": "dft", "known_error": "In our tests on 74 crystals, 83 quadrupole couplings of various elements lay typically 10% from the measured ones, and within 25% four times in five, though small ones can be far off."}, "notes": ["The gradients are for atoms at rest. Vzz is the tensor's principal value of largest size. A coupling is the size of eQVzz/h, for the isotope's tabulated quadrupole moment Q (Stone, IAEA, INDC(NDS)-0833, 2021). A site's number counts its element's sites in the structure's order.", "Spin–orbit coupling is left out, which can move the gradients at and beside Tl. In our tests it moved some heavy elements' by next to nothing, and Bi's in Bi₂Se₃ by over half.", "We haven't compared a gradient at Tl1 and Tl2 with measurement, so the known error doesn't cover it.", "The remaining notes are on the crystal's structure and ground state.", "The gap of a halide in r²SCAN+rVV10 is typically 25 to 35% too narrow, by our tests.", "With spin–orbit coupling a gap in r²SCAN+rVV10 is usually too narrow, so it needn't be nearer the real one than the gap without."], "values": {"sites": {"Tl1": {"Vzz_1e21_V_per_m2": 6.61, "asymmetry": 0.0}, "Tl2": {"Vzz_1e21_V_per_m2": 4.92, "asymmetry": 0.0}, "Y": {"Vzz_1e21_V_per_m2": 0.92, "asymmetry": 0.0}, "Ga": {"Vzz_1e21_V_per_m2": 1.21, "asymmetry": 0.0, "isotope": "69Ga", "quadrupole_coupling_size_MHz": 4.99, "highest_NQR_line_MHz": 2.5}, "Br1": {"Vzz_1e21_V_per_m2": 8.49, "asymmetry": 0.37, "Vzz_axis": "at 13° to its shortest bond (to Y)", "isotope": "79Br", "quadrupole_coupling_size_MHz": 63.3, "highest_NQR_line_MHz": 32.4}, "Br2": {"Vzz_1e21_V_per_m2": 7.63, "asymmetry": 0.4, "Vzz_axis": "at 17° to its shortest bond (to Y)", "isotope": "79Br", "quadrupole_coupling_size_MHz": 56.9, "highest_NQR_line_MHz": 29.2}}}, "structure": {"cell": {"a": 8.066, "c": 18.362}, "sites": [["Tl", "3a", 0, 0, 0], ["Tl", "3a", 0, 0, 0.4822], ["Y", "3a", 0, 0, 0.7153], ["Ga", "3a", 0, 0, 0.2233], ["Br", "9b", 0.0139, 0.4136, 0.4622], ["Br", "9b", 0.0798, 0.7066, 0.2897]], "relaxed_in": "r²SCAN+rVV10", "starting_structure": "a calculated one from the Alexandria database"}, "ground_state": {"method": "r²SCAN+rVV10", "program": "dft", "energy_above_hull_meV_per_atom": 82, "magnetic_order": "none"}, "notes_on_the_results": {"notes": ["By Löwdin's projections, Br1's p orbital along the axis of Vzz holds 1.74 electrons, and the two across it 1.83 each on average; Br2's p orbital along the axis of Vzz holds 1.74 electrons, and the two across it 1.82 each on average. These counts move charge from anions to cations, so they compare only between sites with like neighbours, and to about 0.03 electron. In our tests an imbalance of under 0.2 electron followed the gradient poorly."]}, "run_times": {"this_property": ["r²SCAN+rVV10 single point with electric field gradients (10 atoms, 5×5×5 k-mesh): 38 s on 4 vCPUs (Intel Xeon).", "r²SCAN+rVV10 single point (10 atoms, 5×5×5 k-mesh): 41 s on 4 vCPUs (Intel Xeon).", "Together these used 5.3 vCPU-minutes."]}}